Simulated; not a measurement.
{"formula": "C12H17NO4S", "space_group": "P2_1", "property": "orbital make-up of the electronic states", "method": {"name": "r²SCAN+rVV10, with Löwdin's projections of the states", "program": "our DFT code", "known_error": "In our tests on 61 crystals, our DFT code and VASP agreed within 0.05 eV on a centre and 1 point on a share nine times in ten, but another choice of orbitals often changes a share by 10 to 60% of itself, and typically moves a centre by 0.1 eV, or by 0.3 for an early metal's d and 0.7 for a metal's p."}, "notes": ["Our DFT code projects the states on free atoms' orbitals, made orthogonal by Löwdin's method, and our own script averages over energy, so counts and shares are approximate.", "A shell's centre is the mean energy of the middle 80% of its filled states, over all its element's atoms, and its marks are the means around their 10% and 90% points. Its count includes its share of the bonds, so a formally empty shell has one too.", "What a shell has below the lowest energy that is counted, as in the 2s bands of N, O and F, is left out, so its count can be short.", "Energies are from the valence-band top, and states are counted down to −12 eV. A shell may have gaps between its marks, so its centre is a mean and needn't be a level. Weight in a distant band can pull a mark far out, and the centre too.", "The shares of the highest filled and the lowest empty state are means over any states that are degenerate with them. Those within 0.3 eV can differ, since a flatter band nearby can outweigh that state.", "The rest of the states lies in shells that aren't named, such as most elements' outer s, or in no orbital, as between the atoms.", "The remaining notes are on the crystal's structure and ground state.", "In a crystal of molecules, the gap in r²SCAN+rVV10 was typically 35 to 45% narrower than by G₀W₀ in our tests."], "caution": "The crystal's structure or ground state is in some doubt; see the notes after the results.", "structure": {"cell": {"a": 8.489, "b": 7.83, "c": 9.426, "beta": 88.04}, "sites": [["C", "2a", -0.0256, 0, 0.3556], ["C", "2a", 0.0605, 0.9047, 0.2545], ["C", "2a", 0.0415, 0.0395, 0.4845], ["C", "2a", 0.1905, 0.56, 0.6716], ["C", "2a", 0.1729, 0.44, 0.132], ["C", "2a", 0.2126, 0.8508, 0.2816], ["C", "2a", 0.2667, 0.0985, 0.9854], ["C", "2a", 0.1933, 0.9845, 0.512], ["C", "2a", 0.3012, 0.4156, 0.7088], ["C", "2a", 0.2713, 0.2992, 0.1979], ["C", "2a", 0.2789, 0.8907, 0.4106], ["C", "2a", 0.3655, 0.1986, 0.0862], ["H", "2a", -0.0092, 0.3719, 0.8458], ["H", "2a", 0.0564, 0.0679, 0.9106], ["H", "2a", 0.0953, 0.777, 0.784], ["H", "2a", -0.0255, 0.1114, 0.5642], ["H", "2a", 0.236, 0.6263, 0.5772], ["H", "2a", 0.1806, 0.631, 0.8896], ["H", "2a", 0.1943, 0.2157, 0.2616], ["H", "2a", 0.2881, 0.7611, 0.789], ["H", "2a", 0.2776, 0.7757, 0.2026], ["H", "2a", 0.2601, 0.3515, 0.8057], ["H", "2a", 0.3063, 0.3235, 0.6222], ["H", "2a", 0.2435, 0.014, 0.6136], ["H", "2a", 0.42, 0.464, 0.724], ["H", "2a", 0.3962, 0.8459, 0.4333], ["H", "2a", 0.4396, 0.2863, 1.0227], ["H", "2a", 0.4451, 0.1083, 0.1348], ["H", "2a", 0.4871, 0.4855, 0.23], ["O", "2a", 0.0311, 0.456, 0.1787], ["O", "2a", 0.1187, 0.1453, 0.9821], ["O", "2a", 0.2374, 0.5305, 0.0382], ["O", "2a", 0.3237, 0.9839, 0.9113], ["N", "2a", 0.1872, 0.6895, 0.7896], ["S", "2a", 0.4003, 0.3958, 0.327]], "relaxed_in": "r²SCAN+rVV10", "starting_structure": "a measured one from the Crystallography Open Database"}, "values": {"filled_shells": {"C 2p": {"electrons_per_atom": 2.7, "centre_eV": -4.78, "lower_mark_eV": -9.0, "upper_mark_eV": -1.3}, "H 1s": {"electrons_per_atom": 0.6, "centre_eV": -5.71, "lower_mark_eV": -10.0, "upper_mark_eV": -2.9}, "O 2p": {"electrons_per_atom": 4.7, "centre_eV": -3.42, "lower_mark_eV": -7.7, "upper_mark_eV": -0.8}, "N 2p": {"electrons_per_atom": 3.9, "centre_eV": -7.38, "lower_mark_eV": -9.4, "upper_mark_eV": -3.9}, "S 3p": {"electrons_per_atom": 4.3, "centre_eV": -2.15, "lower_mark_eV": -5.8, "upper_mark_eV": -0.1}}, "shares_within_0.3_eV_of_the_valence_band_top_percent": {"S 3p": 66, "O 2p": 18, "C 2p": 11, "H 1s": 1, "the rest": 3}, "shares_within_0.3_eV_of_the_conduction_band_bottom_percent": {"C 2p": 85, "H 1s": 2, "O 2p": 2, "S 3p": 1, "N 2p": 1, "the rest": 8}, "shares_of_the_highest_filled_state_percent": {"S 3p": 59, "O 2p": 22, "C 2p": 15, "H 1s": 1, "the rest": 3}, "shares_of_the_lowest_empty_state_percent": {"C 2p": 84, "H 1s": 3, "O 2p": 2, "N 2p": 1, "S 3p": 1, "the rest": 9}}, "ground_state": {"method": "r²SCAN+rVV10", "program": "our DFT code", "energy_above_hull_meV_per_atom": 127, "magnetic_order": "none"}, "notes_on_the_results": {"notes": ["The remaining notes are on the crystal's structure and ground state.", "The crystal's relaxation moved far from the starting structure.", "Its volume ends 10% smaller and its cell's a ends 6% shorter than in the measured structure from which it began. The calculation leaves out thermal and zero-point expansion."]}, "run_times": {"this_property": ["Our DFT code, r²SCAN+rVV10 single point with density of states (70 atoms, 36 k-points, 294-point k-mesh for the density of states): 3.2 min on 16 vCPUs (AMD EPYC)."]}}